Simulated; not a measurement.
{"property": "formation energy and charge levels of a defect in a 2D semiconductor or insulator", "host": "monolayer SnS₂ (1T)", "formula": "SnS2", "defect": "Zr on a site of S", "symbol": "Zr_S", "series": ["Atoms on a site of S, in monolayer SnS₂, with what is put in changing", "Monolayers with Zr on the site of an anion, with the host changing"], "method": "Plane-wave PAW DFT in our DFT code, on a free-standing monolayer that repeats only in its plane, with no symmetry and no vibrations. r²SCAN+rVV10 made 81 rough relaxations in a cell of 36 sites at one k-point, from different sites, remade bonds, random moves and net spins, and from the lowest neutral shapes among 120 relaxations in a learned potential. The search had no starts from the learned potential PET-MAD. In 3,051 other cases its starts gave a neutral form over 0.1 eV (4% of a typical gap) below the other first starts' in 1.0%, and such a form of another defect in 2.4%. That test covered only neutral states. r²SCAN+rVV10 relaxed the lowest few at each charge in the main cell of 108 sites at Γ, and HSE06, which has no dispersion here, relaxed the lowest few of those, and each charge's shape at the next. r²SCAN+rVV10 also tried HSE06's lowest. rev-vdW-DF2 relaxed only r²SCAN+rVV10's lowest, or failing that HSE06's. Each of these three functionals has its own lattice, which is held. Forces were brought under 0.025 eV/Å. The charges from −2 to +2 were tried. The screened hybrid is a single point on HSE06's structure. It is r²SCAN with a share of exact exchange that follows the sheet's calculated screening, from 13% at short range to 100% at long range. Spin–orbit coupling is only in the values that name it, which are single points with any moment along the normal. Each listed charge's lowest state in the main cell was tested by our DFT code's search for lower electronic states. A charged cell is corrected to a lone defect by our own form of the dielectric-slab correction (after Komsa and others, Phys. Rev. X 4, 031044), with r²SCAN+rVV10's static polarisabilities and the far atoms' potentials. The large cell has 192 sites.", "lab_check_and_known_error": "This kind missed its lab check for levels, sites and ionisation energies, and passed it for the type of doping. The levels were measured by tunnelling in Mo and W dichalcogenides on substrates, while these sheets are free, and are themselves uncertain by 0.1 to 0.35 eV. With spin–orbit shifts added, HSE06's one-electron levels missed 21 measured depths by 0.30 eV on average (14% of the gap, against a mark of 10%), mostly by being shallower, and ordered 87% of clearly different pairs rightly. Its charge transition levels missed 12 by 0.29 eV (15%), the screened hybrid's by 0.27 (14%), and both ordered only 55% rightly. HSE06 had the measured type of doping in 24 of 26 cases, and the site, shape or spin in 10 of 14, some of them measured on thicker crystals, and two hosts' ionisation energies missed by 3% on average. Before doubtful measurements were set aside those were 25 of 29, 10 of 15 and, for three hosts, 6%. No formation energy was checked against a measurement. In r²SCAN+rVV10, and mostly in Mo and W dichalcogenides, a cell about twice as large moved formation energies and levels by 0.02 eV on average (under 1% of the mean energy or gap), though a shallow carrier's can move by 0.2. In that functional VASP repeated 49 formation energies to 0.02 eV on average (0.7% of their mean size), and 99 levels to under 0.01 eV (0.3% of the gap). In 59 cases from across this kind, a search with three times the starts found an HSE06 state that was over 0.1 eV lower (4% of a typical gap) at 10 of 195 charges, by up to 0.85 eV, though at none in a Mo or W dichalcogenide.", "definitions": "A defect counts as named while its guests stay near their sites and no other atom leaves its own by most of a bond. Other defects of the same atoms, such as swaps, weren't searched in full. Charge transition levels are thermodynamic, between the lowest shapes and spins found at each charge, and include the weakly screened energy of charging a sheet in vacuum. Of the band gaps, only the screened hybrid's and G₀W₀'s have that energy too, so a level just beyond another method's edge (a negative depth) can be inside a free sheet's gap. The screened hybrid's depths can be a few tenths of an eV too large, as its gap is mostly wider than G₀W₀'s and lacks spin–orbit coupling. A substrate or a dielectric would narrow the gap, and make donors and acceptors shallower. A carrier spreads over the cell if its mean weight on the outer half of the atoms is over 60% of that on all. A charge that is only such a carrier isn't counted, and a method that doesn't hold a charge has no value for its levels. A defect that is positive at mid-gap acts as a donor, and one that is negative as an acceptor, while a neutral one may still be a deep trap. There two charges are given where a level lies within 0.1 eV, and a neutral defect's spread carrier counts as given up. The screening length is 2π times the in-plane polarisability. One-electron levels are Kohn–Sham eigenvalues above that method's valence band, aligned by the far atoms with no charge correction. They're among the ten bands on either side of the last filled one, less those that spread over the cell. Without spin or spin–orbit coupling each holds two electrons. HSE06's solid reservoirs have r²SCAN+rVV10's cells, which are scaled to its own minimum unless they hold layers, chains or molecules. In a limit that is rich in one of the host's elements, the monolayer sets the other's, and no further compound is considered. A method in which the monolayer is unstable against its elements has no such limits. Heights count from the bent sheet, and nearest atoms are in Å from the defect's middle, with z along the normal. Moments are Hirshfeld's. A small v is a vacancy.", "notes": ["In HSE06 and r²SCAN+rVV10 neutral Zr_S is metastable, since the same atoms are lower as another defect, which is described at the end. No barrier between them was calculated, and no other neutral value is of that form.", "Zr_S(+1) is counted, in r²SCAN+rVV10 and the runs that start from it, with another shape. There: One S lies 0.15 Å beyond the sheet's outer plane of atoms, with 2 Sn at 2.46 and 2.76 Å and 1 Zr at 2.54 Å. One Zr lies 0.57 Å beyond the sheet's outer plane of atoms, in a hollow, with 3 S at 2.39, 2.50 and 2.54 Å and 2 Sn at 2.82 and 3.47 Å. A site of S is empty, and around it Sn–Sn is 3.55 and 3.71 (×2) Å, against 3.66 Å in the perfect sheet. A site of S is empty, and around it Sn–Sn is 3.76, 3.87 and 3.98 Å, against 3.66 Å in the perfect sheet. Those two sites are 3.65 Å apart, in one plane of atoms. Of the host's atoms, these have drawn apart: S–Sn from 2.57 to 3.19 Å and S–Sn from 2.57 to 3.39 Å. The sheet bends by 0.3 Å across the cell.", "Zr_S(0) is counted, in r²SCAN+rVV10 and the runs that start from it, with another shape. There: One Zr lies 0.32 Å outwards and 1.34 Å sideways from a site of S, with 2 S at 2.43 Å and 3 Sn at 2.78 and 3.23 (×2) Å. Of the host's atoms, these have drawn apart: S–Sn from 2.57 to 3.26 Å (×2). The sheet bends by 0.3 Å across the cell.", "In HSE06 the level to the charge -2 lies well inside the conduction band, and isn't listed.", "The charge +3 wasn't tried, and may be stable too."], "host_values": {"lattice_constants_Å": {"HSE06": [3.66], "r²SCAN+rVV10": [3.655], "rev-vdW-DF2": [3.683]}, "bonds_in_HSE06_Å": {"Sn–S": [2.56]}, "band_gap_eV": {"HSE06": 2.52, "screened hybrid": 3.58, "r²SCAN+rVV10": 1.95, "rev-vdW-DF2": 1.48, "r²SCAN+rVV10 with spin–orbit coupling": 1.96, "G₀W₀ from r²SCAN, on HSE06's structure": 3.38}, "valence_band_from_the_vacuum_eV": {"HSE06": -7.44, "screened hybrid": -8.03, "r²SCAN+rVV10": -7.11, "rev-vdW-DF2": -6.95, "r²SCAN+rVV10 with spin–orbit coupling": -7.11}, "static_screening_length_in_r²SCAN+rVV10_Å": 46.2, "carriers_trapped_by_the_perfect_sheet": {"about": "In the same cells and methods, the sheet with no defect was searched for a pair of holes or of electrons that traps itself, from joined atoms and broken bonds, and in HSE06 for a single carrier, from a few distortions. A positive depth means that they are lower trapped than in the band, and a negative one that the state is metastable. No barrier to trapping was calculated, and none of this was checked against a measurement.", "states": [{"carriers": "two holes", "structure_in_HSE06": "Of the host's atoms, these have drawn together: S–S from 3.66 to 2.11 Å. Of the host's atoms, these have drawn apart: S–Sn from 2.56 to 3.73 Å and S–Sn from 2.56 to 3.74 Å. The sheet bends by 0.2 Å across the cell.", "transition": "(+2/0)", "above_the_valence_band_eV": {"HSE06": 0.08, "screened hybrid": 0.51, "r²SCAN+rVV10": -0.37}}]}, "formation_energy_eV_per_formula_unit": {"HSE06": -1.36, "r²SCAN+rVV10": -1.38, "rev-vdW-DF2": -1.11}}, "formation_energy_when_neutral_eV": {"caution": "Some of these results are doubtful; see the notes after them.", "from hcp Zr and α-S": {"HSE06": 1.05, "r²SCAN+rVV10": 1.52, "rev-vdW-DF2": 0.98, "r²SCAN+rVV10 in the large cell": 1.54}, "on the two limits": "They are lower bounds, since a guest's own compounds with the host's elements may form first, which can raise them by several eV.", "Sn-rich, with Zr from hcp Zr": {"HSE06": 0.37, "r²SCAN+rVV10": 0.83, "rev-vdW-DF2": 0.42}, "S-rich, with Zr from hcp Zr": {"HSE06": 1.05, "r²SCAN+rVV10": 1.52, "rev-vdW-DF2": 0.98}, "notes_on_the_results": {"caution": ["At the charge 0, r²SCAN+rVV10 has another shape or spin than HSE06, and rev-vdW-DF2 starts from that. At the charge 0 the same atoms were 2.4 eV lower as another defect, in HSE06, which isn't counted. The defect bends or strains the whole cell, so its energies depend on the cell's size, and a substrate would change them."]}}, "charge_with_the_Fermi_level_at_mid_gap": {"HSE06": "+2 or +1", "screened hybrid": "+1", "r²SCAN+rVV10": "+1", "rev-vdW-DF2": "+1"}, "charges_stable_within_the_gap": {"HSE06": [2, 1, 0], "screened hybrid": [2, 1, 0, -1]}, "charge_transition_levels": [{"transition": "(+2/+1)", "caution": "Some of these results are doubtful; see the notes after them.", "from_the_vacuum_eV": {"HSE06": -6.27, "screened hybrid": -6.35, "r²SCAN+rVV10": -6.39, "rev-vdW-DF2": -6.49, "r²SCAN+rVV10 with spin–orbit coupling": -6.38, "r²SCAN+rVV10 in the large cell": -6.38}, "above_the_valence_band_eV": {"HSE06": 1.17, "screened hybrid": 1.68, "r²SCAN+rVV10": 0.73, "rev-vdW-DF2": 0.45, "r²SCAN+rVV10 with spin–orbit coupling": 0.74, "r²SCAN+rVV10 in the large cell": 0.73}, "below_the_conduction_band_eV": {"HSE06": 1.35, "screened hybrid": 1.91, "r²SCAN+rVV10": 1.23, "rev-vdW-DF2": 1.03, "r²SCAN+rVV10 with spin–orbit coupling": 1.22, "r²SCAN+rVV10 in the large cell": 1.22}, "notes_on_the_results": {"caution": ["At the charge +1, r²SCAN+rVV10 has another shape or spin than HSE06, and rev-vdW-DF2 starts from that. At the charge +1 the same atoms were 0.3 eV lower as another defect, in HSE06, which isn't counted."]}}, {"transition": "(+1/0)", "caution": "Some of these results are doubtful; see the notes after them.", "from_the_vacuum_eV": {"HSE06": -5.9, "screened hybrid": -5.9, "r²SCAN+rVV10": -5.88, "rev-vdW-DF2": -5.83, "r²SCAN+rVV10 with spin–orbit coupling": -5.87, "r²SCAN+rVV10 in the large cell": -5.89}, "above_the_valence_band_eV": {"HSE06": 1.54, "screened hybrid": 2.12, "r²SCAN+rVV10": 1.24, "rev-vdW-DF2": 1.12, "r²SCAN+rVV10 with spin–orbit coupling": 1.24, "r²SCAN+rVV10 in the large cell": 1.23}, "below_the_conduction_band_eV": {"HSE06": 0.98, "screened hybrid": 1.46, "r²SCAN+rVV10": 0.71, "rev-vdW-DF2": 0.37, "r²SCAN+rVV10 with spin–orbit coupling": 0.72, "r²SCAN+rVV10 in the large cell": 0.73}, "notes_on_the_results": {"caution": ["At the charge +1, r²SCAN+rVV10 has another shape or spin than HSE06, and rev-vdW-DF2 starts from that. At the charge 0, r²SCAN+rVV10 has another shape or spin than HSE06, and rev-vdW-DF2 starts from that. At the charge +1 the same atoms were 0.3 eV lower as another defect, in HSE06, which isn't counted. At the charge 0 the same atoms were 2.4 eV lower as another defect, in HSE06, which isn't counted."]}}, {"transition": "(0/-1)", "caution": "Some of these results are doubtful; see the notes after them.", "from_the_vacuum_eV": {"HSE06": -4.7, "screened hybrid": -4.91, "r²SCAN+rVV10": -5.08, "rev-vdW-DF2": -5.28, "r²SCAN+rVV10 with spin–orbit coupling": -5.07, "r²SCAN+rVV10 in the large cell": -5.07}, "above_the_valence_band_eV": {"HSE06": 2.74, "screened hybrid": 3.11, "r²SCAN+rVV10": 2.04, "rev-vdW-DF2": 1.67, "r²SCAN+rVV10 with spin–orbit coupling": 2.04, "r²SCAN+rVV10 in the large cell": 2.04}, "below_the_conduction_band_eV": {"HSE06": -0.22, "screened hybrid": 0.47, "r²SCAN+rVV10": -0.08, "rev-vdW-DF2": -0.18, "r²SCAN+rVV10 with spin–orbit coupling": -0.08, "r²SCAN+rVV10 in the large cell": -0.09}, "notes_on_the_results": {"caution": ["At the charge 0, r²SCAN+rVV10 has another shape or spin than HSE06, and rev-vdW-DF2 starts from that. At the charge 0 the same atoms were 2.4 eV lower as another defect, in HSE06, which isn't counted. At the charge -1 the same atoms were 0.3 eV lower as another defect, in r²SCAN+rVV10's rough search, which isn't counted."]}}], "agreement_of_the_methods": "HSE06, r²SCAN+rVV10 and rev-vdW-DF2 agree on the sign of the formation energy from the elements, and span 0.54 eV, or 36% of the largest. HSE06, screened hybrid, r²SCAN+rVV10 and rev-vdW-DF2 agree on its charge at mid-gap, though a level lies close to there. From the vacuum, the 4 functionals' (+2/+1) levels span 0.22 eV, or 9% of HSE06's gap. From the vacuum, the 4 functionals' (+1/0) levels span 0.07 eV, or 3% of HSE06's gap. From the vacuum, the 4 functionals' (0/-1) levels span 0.58 eV, or 23% of HSE06's gap.", "states": [{"charge": 2, "method": "HSE06", "net_spin_μB": 0, "structure": "One Sn lies 1.59 Å along the normal and 0.75 Å sideways from a site of Sn, with 4 S at 2.33, 2.38, 2.41 and 2.51 Å and 1 Zr at 3.19 Å. From it, that site's other neighbours are 1 S at 4.17 Å. One Zr lies 0.63 Å inwards and 1.33 Å sideways from a site of S, with 4 S at 2.40, 2.57 and 2.61 (×2) Å and 4 Sn at 2.86, 3.19 and 3.36 (×2) Å. Those two sites are 2.56 Å apart. Of the host's atoms, these have drawn apart: S–Sn from 2.56 to 3.08 Å, S–Sn from 2.56 to 3.11 Å, S–Sn from 2.56 to 3.26 Å, S–Sn from 2.56 to 3.27 Å and S–Sn from 2.56 to 3.45 Å. The sheet bends by 0.4 Å across the cell.", "Bader_charges_e": ["Sn +1.57", "Zr +1.92"], "one_electron_levels_in_the_gap_eV": {"HSE06": ["0.46: filled, 71% on S, 22% on Sn, 7% on Zr", "0.58: filled, 57% on S, 28% on Sn, 15% on Zr", "2.40: empty, 64% on S, 34% on Sn"], "r²SCAN+rVV10 with spin–orbit coupling": ["0.40 (×2): filled", "0.46 (×2): filled", "1.79 (×2): empty"]}, "charge_correction_eV": 2.51, "nearest_atoms": ["Sn 0.58 1.12 -1.86", "Zr 0.08 -0.80 0.65", "S 0.39 1.80 0.55", "S 0.56 -1.28 -1.65", "S -1.49 1.96 -2.52", "S 2.87 1.69 -2.11", "S 2.52 -0.56 1.44", "Sn -3.01 0.23 -0.19", "S 0.59 -3.18 1.58", "Sn -1.73 -2.83 -0.21", "Sn 2.74 -2.85 0.51", "Sn -1.40 3.57 -0.48", "S 0.65 4.61 -1.68", "Sn 2.61 3.69 -0.46", "S -4.88 -0.74 1.28", "S -3.01 2.57 1.15", "Sn 4.34 0.37 -0.11", "S -3.27 -3.91 1.40"], "next_states_found": [{"higher_by_eV": {"HSE06": 0.46}, "net_spin_μB": 0, "structure": "One S lies 0.07 Å outwards and 1.21 Å sideways from a site of S, with 2 Sn at 2.46 and 2.60 Å and 1 Zr at 2.71 Å. From it, that site's other neighbours are 1 Sn at 3.93 Å. One Zr lies 0.54 Å beyond the sheet's outer plane of atoms, with 3 S at 2.40 (×2) and 2.71 Å and 2 Sn at 2.80 and 3.46 Å. A site of S is empty, and around it Sn–Sn is 3.59, 3.75 and 3.78 Å, against 3.66 Å in the perfect sheet. Those two sites are 3.66 Å apart, in one plane of atoms. Of the host's atoms, these have drawn apart: S–Sn from 2.56 to 3.14 Å and S–Sn from 2.56 to 3.38 Å. The sheet bends by 0.3 Å across the cell."}]}, {"charge": 1, "method": "HSE06", "net_spin_μB": 1, "structure": "One Sn lies 1.55 Å along the normal and 0.79 Å sideways from a site of Sn, with 4 S at 2.35 (×2), 2.43 and 2.50 Å and 1 Zr at 3.17 Å. From it, that site's other neighbours are 1 S at 4.13 Å. One S lies 0.56 Å inwards and 0.88 Å sideways from a site of S, with 2 Sn at 2.50 and 2.82 Å and 1 Zr at 2.56 Å. From it, that site's other neighbours are 1 Sn at 3.09 Å. One Zr lies 0.69 Å inwards and 1.35 Å sideways from a site of S, with 4 S at 2.38, 2.56 (×2) and 2.66 Å and 4 Sn at 2.85, 3.17, 3.35 and 3.40 Å. Of the host's atoms, these have drawn apart: S–Sn from 2.56 to 3.04 Å, S–Sn from 2.56 to 3.11 Å, S–Sn from 2.56 to 3.21 Å and S–Sn from 2.56 to 3.43 Å. The sheet bends by 0.4 Å across the cell.", "largest_moments_μB": ["Sn 0.28", "S 0.14", "S 0.13", "S 0.10", "S 0.07", "S 0.05"], "Bader_charges_e": ["Sn +1.55", "S -1.02", "Zr +1.92"], "one_electron_levels_in_the_gap_eV": {"HSE06": ["0.43: up, filled, 69% on S, 22% on Sn, 9% on Zr", "0.56: up, filled, 59% on S, 29% on Sn, 12% on Zr", "1.55: up, filled, 64% on S, 35% on Sn", "0.44: down, filled, 69% on S, 22% on Sn, 9% on Zr", "0.57: down, filled, 59% on S, 29% on Sn, 12% on Zr", "2.32: down, empty, 62% on S, 36% on Sn"], "r²SCAN+rVV10 with spin–orbit coupling": ["0.16: filled", "0.19: filled", "0.58 (×2): filled", "1.20: filled", "1.54: empty"]}, "charge_correction_eV": 0.67, "nearest_atoms": ["Sn 0.59 0.83 -1.81", "S 0.21 1.34 0.60", "Zr 0.01 -1.21 0.55", "S -1.50 1.63 -2.54", "S 2.89 1.30 -2.06", "S 0.52 -1.60 -1.75", "S 2.42 -0.98 1.41", "Sn -3.08 -0.08 -0.32", "S 0.54 -3.67 1.43", "Sn 2.48 3.31 -0.11", "Sn -1.48 3.28 -0.53", "Sn -1.82 -3.17 -0.43", "Sn 2.69 -3.21 0.38", "S -3.08 2.22 1.07", "S 0.51 4.32 -1.62", "S -1.33 5.18 1.24", "S -4.96 -1.07 1.18", "S 2.33 5.36 1.45", "S 4.24 2.11 1.38", "Sn 4.25 0.07 -0.11", "S -3.32 -4.20 1.27"], "next_states_found": [{"higher_by_eV": {"HSE06": 0.13}, "net_spin_μB": 1, "structure": "One S lies 0.16 Å beyond the sheet's outer plane of atoms, with 2 Sn at 2.45 and 2.81 Å and 1 Zr at 2.51 Å. One Zr lies 0.57 Å beyond the sheet's outer plane of atoms, in a hollow, with 3 S at 2.37, 2.49 and 2.51 Å and 2 Sn at 2.82 and 3.49 Å. A site of S is empty, and around it Sn–Sn is 3.59, 3.69 and 3.72 Å, against 3.66 Å in the perfect sheet. A site of S is empty, and around it Sn–Sn is 3.77, 3.91 and 4.01 Å, against 3.66 Å in the perfect sheet. Those two sites are 3.66 Å apart, in one plane of atoms. Of the host's atoms, these have drawn apart: S–Sn from 2.56 to 3.20 Å and S–Sn from 2.56 to 3.41 Å. The sheet bends by 0.3 Å across the cell."}, {"higher_by_eV": {"HSE06": 0.31}, "net_spin_μB": 1, "structure": "One Sn lies 1.43 Å along the normal and 0.51 Å sideways from a site of Sn, with 4 S at 2.35, 2.38 (×2) and 2.66 Å and 1 Zr at 2.94 Å. From it, that site's other neighbours are 1 S at 3.99 Å. One Zr lies 0.58 Å inwards and 1.36 Å sideways from a site of S, with 4 S at 2.52, 2.55, 2.73 and 2.85 Å and 4 Sn at 2.86, 2.94 and 3.36 (×2) Å. Those two sites are 2.56 Å apart. Of the host's atoms, these have drawn apart: S–Sn from 2.56 to 3.06 Å, S–Sn from 2.56 to 3.16 Å and S–Sn from 2.56 to 3.21 Å. The sheet bends by 0.4 Å across the cell."}]}, {"charge": 0, "method": "HSE06", "net_spin_μB": 0, "structure": "One Sn lies 1.40 Å along the normal and 0.82 Å sideways from a site of Sn, with 4 S at 2.35 (×2), 2.46 and 2.48 Å and 1 Zr at 3.13 Å. From it, that site's other neighbours are 1 S at 4.09 Å. One S lies 0.40 Å inwards and 1.19 Å sideways from a site of S, with 1 Zr at 2.45 Å and 1 Sn at 2.48 Å. From it, that site's other neighbours are 2 Sn at 3.17 and 3.21 Å. One Zr lies 0.76 Å from the sheet's middle plane, in a hollow, with 4 S at 2.37, 2.45, 2.57 and 2.68 Å and 4 Sn at 2.86, 3.13, 3.27 and 3.57 Å. A site of S is empty, and around it Sn–Sn is 3.37 Å, against 3.66 Å in the perfect sheet. Of the host's atoms, these have drawn apart: S–Sn from 2.56 to 3.09 Å, S–Sn from 2.56 to 3.14 Å, S–Sn from 2.56 to 3.15 Å, S–Sn from 2.56 to 3.18 Å and S–Sn from 2.56 to 3.38 Å. The sheet bends by 0.5 Å across the cell.", "Bader_charges_e": ["Sn +1.55", "S -1.00", "Zr +1.95"], "one_electron_levels_in_the_gap_eV": {"HSE06": ["0.42: filled, 67% on S, 23% on Sn, 10% on Zr", "0.72: filled, 64% on S, 31% on Sn, 6% on Zr", "1.27: filled, 64% on S, 35% on Sn"], "r²SCAN+rVV10 with spin–orbit coupling": ["0.07 (×2): filled", "0.26 (×2): filled", "0.55 (×2): filled", "0.93 (×2): filled", "1.77 (×2): empty"]}, "nearest_atoms": ["Sn 0.57 0.56 -1.56", "S -0.05 0.78 0.83", "Zr 0.00 -1.65 0.59", "Sn 2.30 2.94 0.52", "S 2.86 0.99 -1.81", "S -1.44 1.33 -2.51", "S 0.56 -1.89 -1.70", "S 2.38 -1.41 1.53", "S 0.51 -4.14 1.44", "Sn -3.15 -0.36 -0.49", "Sn -1.89 -3.49 -0.53", "Sn -1.61 3.12 -0.64", "Sn 2.65 -3.56 0.36", "S -3.13 1.95 0.94", "S 0.46 4.04 -1.50", "S -1.48 4.92 1.26", "S -5.04 -1.36 1.08", "Sn 4.19 -0.22 0.06", "S -3.40 -4.48 1.20", "S 2.22 5.30 1.73", "S 4.39 1.68 1.71"], "next_states_found": [{"higher_by_eV": {"HSE06": 0.22}, "net_spin_μB": 0, "structure": "One Zr lies 0.64 Å from the sheet's middle plane, with 3 S at 2.31 and 2.59 (×2) Å and 4 Sn at 2.77 (×2), 2.99 and 3.60 Å. A site of S is empty, and around it Sn–Sn is 3.51 (×2) and 4.68 Å, against 3.66 Å in the perfect sheet. Of the host's atoms, these have drawn apart: S–Sn from 2.56 to 3.12 Å (×2) and S–Sn from 2.56 to 3.44 Å (×2). The sheet bends by 0.2 Å across the cell."}, {"higher_by_eV": {"HSE06": 0.27}, "net_spin_μB": 0, "structure": "One Zr lies 0.32 Å outwards and 1.35 Å sideways from a site of S, with 2 S at 2.41 Å and 3 Sn at 2.78 and 3.24 (×2) Å. Of the host's atoms, these have drawn apart: S–Sn from 2.56 to 3.25 Å (×2). The sheet bends by 0.3 Å across the cell."}]}, {"charge": -1, "method": "HSE06", "net_spin_μB": 1, "structure": "One Zr lies 0.30 Å outwards and 1.36 Å sideways from a site of S, with 2 S at 2.44 Å and 3 Sn at 2.78 and 3.21 (×2) Å. Of the host's atoms, these have drawn apart: S–Sn from 2.56 to 3.25 Å (×2). The sheet bends by 0.3 Å across the cell.", "largest_moments_μB": ["Zr 0.46"], "Bader_charges_e": ["Zr +1.54"], "one_electron_levels_in_the_gap_eV": {"HSE06": ["0.09 (×2): up, filled, 92% on S, 8% on Sn", "0.12: up, filled, 92% on S, 8% on Sn", "0.43: up, filled, 62% on S, 20% on Sn, 18% on Zr", "0.69: up, filled, 55% on S, 24% on Sn, 21% on Zr", "1.07: up, filled, 62% on S, 28% on Sn, 10% on Zr", "1.90: up, filled, 44% on S, 34% on Zr, 22% on Sn", "0.08: down, filled, 92% on S, 8% on Sn", "0.12 (×2): down, filled, 92% on S, 8% on Sn", "0.47: down, filled, 63% on S, 21% on Sn, 17% on Zr", "0.76: down, filled, 55% on S, 25% on Sn, 20% on Zr", "1.10: down, filled, 63% on S, 29% on Sn, 9% on Zr"], "r²SCAN+rVV10 with spin–orbit coupling": ["0.08 (×3): filled", "0.12 (×3): filled", "0.37: filled", "0.40: filled", "0.60: filled", "0.67: filled", "1.01 (×2): filled", "1.67: filled"]}, "charge_correction_eV": 0.51, "nearest_atoms": ["Zr 0.59 0.34 1.50", "Sn -0.56 -2.29 0.06", "Sn -2.26 0.66 0.06", "S 2.89 -0.42 1.28", "S 1.09 2.72 1.28", "Sn 1.10 0.64 -1.21", "S -2.42 -3.49 1.54", "S -4.23 -0.35 1.54", "S -2.51 -1.45 -1.50", "S -2.39 3.06 1.42", "S 1.46 -3.60 1.43"], "next_states_found": [{"higher_by_eV": {"HSE06": 0.21}, "net_spin_μB": 1, "structure": "One Zr lies 0.77 Å from the sheet's middle plane, in a hollow, with 3 S at 2.35, 2.44 and 2.56 Å and 3 Sn at 2.81 (×2) and 2.94 Å. A site of S is empty, and around it Sn–Sn is 3.50 (×2) and 4.54 Å, against 3.66 Å in the perfect sheet. Of the host's atoms, these have drawn apart: S–Sn from 2.56 to 3.14 Å (×2), S–Sn from 2.56 to 3.44 Å and S–Sn from 2.56 to 3.55 Å. The sheet bends by 0.2 Å across the cell."}]}], "lowest_neutral_shapes_of_the_search": [{"method": "r²SCAN+rVV10, roughly, in the small cell", "above_the_lowest_eV": 0.0, "net_spin_μB": 0, "structure": "One Zr lies 0.33 Å outwards and 1.31 Å sideways from a site of S, with 2 S at 2.42 Å and 3 Sn at 2.78 and 3.22 (×2) Å. Of the host's atoms, these have drawn apart: S–Sn from 2.57 to 3.25 Å (×2). The sheet bends by 0.2 Å across the cell."}, {"method": "r²SCAN+rVV10, roughly, in the small cell", "above_the_lowest_eV": 0.32, "net_spin_μB": 0, "structure": "One Zr lies 1.38 Å from the sheet's middle plane, with 3 S at 2.48, 2.50 and 2.91 Å and 4 Sn at 2.79 (×2), 3.22 and 3.52 Å. A site of S is empty, and around it Sn–Sn is 3.41 (×2) and 4.00 Å, against 3.66 Å in the perfect sheet. Of the host's atoms, these have drawn apart: S–Sn from 2.57 to 3.22 Å and S–Sn from 2.57 to 3.23 Å."}, {"method": "r²SCAN+rVV10, roughly, in the small cell", "above_the_lowest_eV": 0.34, "net_spin_μB": 0, "structure": "One Zr lies 0.81 Å from the sheet's middle plane, with 3 S at 2.35, 2.59 and 2.62 Å and 4 Sn at 2.74 (×2), 3.06 and 3.45 Å. A site of S is empty, and around it Sn–Sn is 3.42 (×2) and 4.58 Å, against 3.66 Å in the perfect sheet. Of the host's atoms, these have drawn apart: S–Sn from 2.57 to 3.42 Å and S–Sn from 2.57 to 3.44 Å. The sheet bends by 0.1 Å across the cell."}, {"method": "r²SCAN+rVV10, roughly, in the small cell", "above_the_lowest_eV": 0.69, "net_spin_μB": 2, "structure": "One Zr lies 0.41 Å beyond the sheet's outer plane of atoms, with 2 S at 2.43 and 2.45 Å and 3 Sn at 2.78, 3.25 and 3.58 Å. A site of S is empty, and around it Sn–Sn is 3.49, 3.55 and 3.62 Å, against 3.66 Å in the perfect sheet. Of the host's atoms, these have drawn apart: S–Sn from 2.57 to 3.23 Å (×2). The sheet bends by 0.2 Å across the cell."}], "the_same_neutral_atoms_as_another_defect": {"lower_by_eV": {"HSE06": 2.35, "r²SCAN+rVV10": 2.45}, "method": "HSE06", "net_spin_μB": 0, "structure": "One Sn lies 1.97 Å beyond the sheet's outer plane of atoms, in a hollow, with 3 S at 2.54, 2.59 and 2.64 Å and 1 Zr at 3.29 Å. One Zr lies 0.32 Å along the normal and 0.51 Å sideways from a site of Sn, with 5 S at 2.40, 2.55, 2.67, 2.74 and 2.79 Å and 3 Sn at 3.16, 3.19 and 3.29 Å. A site of S is empty, and around it Sn–Sn is 3.43 Å, against 3.66 Å in the perfect sheet. Those two sites are 2.56 Å apart. Of the host's atoms, these have drawn apart: S–Sn from 2.56 to 3.09 Å, S–Sn from 2.56 to 3.32 Å and S–Sn from 2.56 to 3.86 Å. The sheet bends by 0.2 Å across the cell."}, "run_times": ["r²SCAN+rVV10 single point in our DFT code (36 atoms): 12 s on 4 vCPUs (AMD EPYC).", "r²SCAN+rVV10 rough relaxations of the search, up to eight in turn, in our DFT code, 18 runs (36 atoms): 34 to 1,620 s each on 4 vCPUs (AMD EPYC 9755).", "relaxations with a learned potential, and not DFT (36 atoms): 12 s on one shared H100.", "r²SCAN+rVV10 single point in our DFT code, 7 runs (108 atoms): 27 to 134 s each on 16 vCPUs (AMD EPYC, AMD EPYC 9755).", "r²SCAN+rVV10 relaxation in our DFT code, 15 runs (108 atoms): 144 to 443 s each on 16 vCPUs (AMD EPYC 9755).", "HSE06 single point in our DFT code (108 atoms): 14 s on one H100.", "HSE06 relaxation in our DFT code, 17 runs (108 atoms): 12 to 46 s each on one H100.", "r²SCAN+rVV10 search for a lower electronic state in our DFT code, 8 runs (108 atoms): 260 to 488 s each on 16 vCPUs (AMD EPYC 9755).", "HSE06 search for a lower electronic state in our DFT code, 7 runs (108 atoms): 27 to 43 s each on one H100.", "screened hybrid single point in our DFT code (108 atoms): 26 s on one H200.", "screened hybrid single point with a search for a lower electronic state in our DFT code, 5 runs (108 atoms): 37 to 103 s each on one H100.", "rev-vdW-DF2 single point in our DFT code (108 atoms): 23 s on 16 vCPUs (AMD EPYC).", "rev-vdW-DF2 relaxation with a search for a lower electronic state in our DFT code, 5 runs (108 atoms): 145 to 371 s each on 16 vCPUs (AMD EPYC 9755).", "r²SCAN+rVV10 spin–orbit single point in our DFT code (108 atoms): 13 s on one H200.", "r²SCAN+rVV10 spin–orbit single point with a search for a lower electronic state in our DFT code, 5 runs (108 atoms): 15 to 27 s each on one H100.", "r²SCAN+rVV10 single point in our DFT code (192 atoms): 11 s on one H200.", "r²SCAN+rVV10 relaxation in our DFT code, 5 runs (192 atoms): 17 to 41 s each on one H100."]}